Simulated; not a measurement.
{"formula": "LaBiAl2O6", "space_group": "Imm2", "property": "infrared spectrum", "method": {"name": "r²SCAN, from the harmonic vibrations at Γ and the Born charges", "program": "dft", "known_error": "In our tests of r²SCAN on 200 measured infrared and Raman lines of 41 crystals, half of the frequencies were within 1.6% and nine in ten within 7%, soft ones worst, but no intensity was compared with a measurement."}, "notes": ["By symmetry, the optical modes are 4A2, seen in Raman spectra alone; and 8A1 + 7B1 + 8B2, seen in both Raman and infrared spectra.", "Only a few kinds of bond are examined in naming a mode's motion, so it may also stretch others.", "The lines are at their harmonic, transverse frequencies. Stability away from Γ wasn't calculated. Intensities are areas, averaged over directions and for a mole of the formula as it's written. A relative one has the largest as 100, and is null where symmetry forbids the line. Brackets give the direction of the field that is absorbed. Only the main shares of the kinetic energy are given.", "r²SCAN can greatly overstate the polar distortion of a salt of Pb or Bi, and the frequencies and the static permittivity may then be well off.", "The values leave out spin–orbit coupling.", "The remaining notes are on the crystal's structure and ground state.", "With spin–orbit coupling a gap in r²SCAN is usually too narrow, so it needn't be nearer the real one than the gap without."], "caution": "Some of these results are doubtful; see the notes after them.", "values": {"infrared_active_lines": 23, "strongest_line_cm-1": 414, "its_intensity_km_per_mol": 1876, "total_intensity_km_per_mol": 9924, "highest_polar_longitudinal_frequency_cm-1": 769, "lines": [{"frequency_cm-1": 47, "symmetry": "B1 (∥ a)", "relative_intensity": 16, "raman_active": true, "kinetic_energy": "O 66%, Bi 27%"}, {"frequency_cm-1": 110, "symmetry": "B2 (∥ b)", "relative_intensity": 9, "raman_active": true, "kinetic_energy": "Bi 55%, La 32%"}, {"frequency_cm-1": 115, "symmetry": "B1 (∥ a)", "relative_intensity": 7, "raman_active": true, "kinetic_energy": "O 53%, Bi 29%, La 16%"}, {"frequency_cm-1": 118, "symmetry": "A1 (∥ c)", "relative_intensity": 11, "raman_active": true, "kinetic_energy": "Bi 43%, O 38%"}, {"frequency_cm-1": 142, "symmetry": "A1 (∥ c)", "relative_intensity": 15, "raman_active": true, "kinetic_energy": "O 47%, La 44%"}, {"frequency_cm-1": 145, "symmetry": "A2", "relative_intensity": null, "raman_active": true, "kinetic_energy": "O 100%"}, {"frequency_cm-1": 147, "symmetry": "B1 (∥ a)", "relative_intensity": 51, "raman_active": true, "kinetic_energy": "La 52%, O 40%"}, {"frequency_cm-1": 158, "symmetry": "B2 (∥ b)", "relative_intensity": 59, "raman_active": true, "kinetic_energy": "O 46%, La 40%"}, {"frequency_cm-1": 221, "symmetry": "A1 (∥ c)", "relative_intensity": 31, "raman_active": true, "kinetic_energy": "O 69%"}, {"frequency_cm-1": 310, "symmetry": "B1 (∥ a)", "relative_intensity": 0, "raman_active": true, "kinetic_energy": "O 99%"}, {"frequency_cm-1": 353, "symmetry": "A2", "relative_intensity": null, "raman_active": true, "kinetic_energy": "O 94%"}, {"frequency_cm-1": 357, "symmetry": "A1 (∥ c)", "relative_intensity": 1, "raman_active": true, "kinetic_energy": "O 97%"}, {"frequency_cm-1": 400, "symmetry": "B1 (∥ a)", "relative_intensity": 90, "raman_active": true, "kinetic_energy": "Al 66%, O 33%"}, {"frequency_cm-1": 412, "symmetry": "B2 (∥ b)", "relative_intensity": 75, "raman_active": true, "kinetic_energy": "Al 54%, O 45%", "motion": "stretches Al–O"}, {"frequency_cm-1": 414, "symmetry": "A1 (∥ c)", "relative_intensity": 100, "raman_active": true, "kinetic_energy": "Al 65%, O 35%", "motion": "stretches Al–O"}, {"frequency_cm-1": 425, "symmetry": "B2 (∥ b)", "relative_intensity": 18, "raman_active": true, "kinetic_energy": "O 66%, Al 33%"}, {"frequency_cm-1": 428, "symmetry": "A2", "relative_intensity": null, "raman_active": true, "kinetic_energy": "O 65%, Al 35%", "motion": "stretches Al–O"}, {"frequency_cm-1": 451, "symmetry": "B1 (∥ a)", "relative_intensity": 3, "raman_active": true, "kinetic_energy": "O 96%"}, {"frequency_cm-1": 462, "symmetry": "B2 (∥ b)", "relative_intensity": 2, "raman_active": true, "kinetic_energy": "O 87%"}, {"frequency_cm-1": 481, "symmetry": "A1 (∥ c)", "relative_intensity": 0, "raman_active": true, "kinetic_energy": "O 66%, Al 33%"}, {"frequency_cm-1": 498, "symmetry": "B2 (∥ b)", "relative_intensity": 0, "raman_active": true, "kinetic_energy": "Al 61%, O 39%", "motion": "stretches Al–O"}, {"frequency_cm-1": 503, "symmetry": "A1 (∥ c)", "relative_intensity": 0, "raman_active": true, "kinetic_energy": "Al 65%, O 35%"}, {"frequency_cm-1": 507, "symmetry": "A2", "relative_intensity": null, "raman_active": true, "kinetic_energy": "Al 59%, O 41%", "motion": "stretches Al–O"}, {"frequency_cm-1": 622, "symmetry": "B1 (∥ a)", "relative_intensity": 13, "raman_active": true, "kinetic_energy": "O 93%", "motion": "stretches Al–O"}, {"frequency_cm-1": 645, "symmetry": "A1 (∥ c)", "relative_intensity": 8, "raman_active": true, "kinetic_energy": "O 94%", "motion": "stretches Al–O"}, {"frequency_cm-1": 659, "symmetry": "B2 (∥ b)", "relative_intensity": 17, "raman_active": true, "kinetic_energy": "O 90%", "motion": "stretches Al–O"}, {"frequency_cm-1": 764, "symmetry": "B2 (∥ b)", "relative_intensity": 0, "raman_active": true, "kinetic_energy": "O 99%", "motion": "stretches Al–O"}]}, "structure": {"cell": {"a": 5.377, "b": 7.542, "c": 5.423}, "sites": [["La", "2a", 0, 0, 0], ["Bi", "2b", 0, 0.5, 0.0525], ["Al", "4d", 0, 0.2464, 0.4907], ["O", "2a", 0, 0, 0.4446], ["O", "2b", 0, 0.5, 0.4931], ["O", "8e", 0.2455, 0.273, 0.2273]], "relaxed_in": "r²SCAN", "starting_structure": "a calculated one, made by putting other elements into a structure from the Materials Project or the Crystallography Open Database and relaxing it with the learned potential PET-OMat"}, "ground_state": {"method": "r²SCAN", "program": "dft", "energy_above_hull_meV_per_atom": 34, "magnetic_order": "none"}, "notes_on_the_results": {"notes": ["The second strongest line, at 400 cm⁻¹, is 90% as strong as the strongest, so a small error could make them change places.", "The Born charges, as means over directions and each element's atoms, are 4.42 for La, 4.90 for Bi, 2.98 for Al and −2.55 for O.", "The remaining notes are on the crystal's structure and ground state.", "The crystal's relaxation began in space group Cm with 10 atoms in the primitive cell, and ended within 0.03 Å of the higher symmetry of space group Imm2.", "Without spin–orbit coupling, a wide gap in r²SCAN of an oxide of Bi is typically within about 10% of the measured edge of absorption."]}, "run_times": {"this_property": ["r²SCAN DFPT Γ-point phonons, permittivity and Born charges with their ground state (10 atoms, 75 k-points, further k-points of its own for the field's response): 33 s on 16 vCPUs (Intel Xeon).", "r²SCAN DFPT Γ-point phonons with their ground state (10 atoms, 7×7×7 k-mesh): 71 s on 16 vCPUs (Intel Xeon).", "Together these used 28 vCPU-minutes."]}}